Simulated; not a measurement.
{"formula": "Ba7Sr8", "space_group": "P4_2/mnm", "property": "relaxed structure and formation energy", "method": {"name": "r²SCAN", "program": "dft", "known_error": "On alloys and other crystals with few anions or none in our tests, it missed measured formation enthalpies by 0.05 eV per atom and volumes by 1.5% on average. Its competing phases and elements may have used any of our builds. Put on one zero, their energies agreed within 0.13 meV per atom in nine of ten, but about one magnetic run in fifty ended in another state."}, "notes": ["A learned potential took the relaxation's first steps, and DFT finished it. No distortion of lower symmetry was looked for, except any that an order of spins or orbitals brings, so the crystal may be unstable against one.", "The hull is built from a list of measured and predicted phases of these elements, in the same method. Most of those were relaxed by a learned potential and then loosely by DFT, which in a few left the potential's cell as it was.", "The states at the Fermi level are averaged over about 0.1 eV.", "A label such as Ba1 counts that element's sites, in the structure's order.", "The formation energy is relative to bcc Ba and fcc Sr (ferromagnetic in r²SCAN, unlike the real metal; the moments lower that metal by about 8 meV per Sr atom).", "Our list of phases has no other structure of this formula, so none was compared."], "caution": "Some of these results are doubtful; see the notes after them.", "structure": {"cell": {"a": 15.202, "c": 8.044}, "sites": [["Ba", "2a", 0, 0, 0], ["Ba", "4f", 0.3981, 0.3981, 0], ["Ba", "8i", 0.0611, 0.7348, 0], ["Sr", "8i", 0.1313, 0.4673, 0], ["Sr", "8j", 0.1862, 0.1862, 0.2511]], "relaxed_in": "r²SCAN", "before_relaxation": {"source": "a calculated one from the Alexandria database", "space_group": "P4_2/mnm", "cell": {"a": 15.08, "c": 7.837}, "sites": [["Ba", "2a", 0, 0, 0], ["Ba", "4f", 0.3959, 0.3959, 0], ["Ba", "8i", 0.0615, 0.7366, 0], ["Sr", "8i", 0.129, 0.4672, 0], ["Sr", "8j", 0.1857, 0.1857, 0.2507]]}}, "values": {"formation_energy_eV_per_atom": 0.027, "energy_above_hull_meV_per_atom": 42, "cohesive_energy_eV_per_atom": 1.88, "band_gap_eV": 0.0, "states_at_fermi_level_per_eV_per_atom": 0.97, "unenhanced_sommerfeld_coefficient_mJ_per_K2_per_mol_of_atoms": 2.28, "density_g_per_cm3": 2.97, "volume_Å3_per_atom": 61.96, "magnetic_order": "antiferromagnetic", "kind_of_order_is_decided_in_this_method": true, "net_moment_μB_per_formula_unit": 0.0, "dimensions_of_bonding": 3, "is_polar": false, "nearest_neighbours_Å": {"Sr–Sr": 4.0, "Ba–Ba": 4.14, "Ba–Sr": 4.19}, "neighbours": {"Ba1": "8 Ba (4 at 4.14 and 4 at 4.58 Å) and 4 Sr at 4.48 Å [icosahedron]", "Ba2": "8 Sr (2 at 4.19 and 6 at 4.98 Å) and 7 Ba (1 at 4.38, 2 at 4.58 and 4 at 4.77 Å)", "Ba3": "4 Ba (1 at 4.14, 1 at 4.39 and 2 at 4.77 Å) and 8 Sr at 4.20 to 4.43 Å [icosahedron]", "Sr1": "5 Sr (1 at 4.11, 2 at 4.77 and 2 at 4.80 Å) and 5 Ba at 4.19 to 4.34 Å", "Sr2": "6 Sr (2 at 4.00 to 4.04 and 4 at 4.77 to 4.80 Å) and 8 Ba at 4.40 to 4.98 Å"}, "lowest_mixture_of_other_formulas": [{"formula": "Ba13Sr2", "space_group": "P-1", "share_of_atoms": 0.507, "formation_energy_eV_per_atom": -0.022, "structure_is_from": "Alexandria"}, {"formula": "BaSr17", "space_group": "C2/m", "share_of_atoms": 0.493, "formation_energy_eV_per_atom": -0.006, "structure_is_by_analogy": true}], "energy_above_that_mixture_meV_per_atom": 42}, "notes_on_the_results": {"notes": ["DFT often gives a metal weak moments that the real one lacks, so this one's may not be real.", "In its magnetic order, a distortion strains the crystal by up to 0.2% and shifts atoms by up to 0.07 Å, which is averaged out in the structure that is given."]}, "run_times": {"relaxation_and_ground_state": ["The learned potential PET-MAD, first guess at the structure, which DFT may not use (30 atoms): 7 s on 4 vCPUs (AMD EPYC).", "r²SCAN single point, 11 runs: from 16 s (30 atoms, 24 k-points, light settings) to 9.3 min (30 atoms, 24 k-points, spin-polarised, light settings) on 16 vCPUs (Intel Xeon), summing to 34 min.", "r²SCAN relaxation, 5 runs (30 atoms, spin-polarised): from 3.0 min (24 k-points, 5 steps) to 14 min (54 k-points, 2 steps) on 16 vCPUs (Intel Xeon), summing to 44 min.", "r²SCAN single point with band energies (30 atoms, 54 k-points, bands at 58 k-points, spin-polarised): 20 min on 16 vCPUs (Intel Xeon).", "Together these used 26 vCPU-hours."]}}